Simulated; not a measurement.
{"formula": "MnAl3", "space_group": "I4/mmm", "property": "surface energy and work function", "of": {"face": "(1 1 2)", "termination": "MnAl3, with MnAl3 at 2.23 Å beneath it as cut"}, "method": {"name": "r²SCAN on a slab", "program": "dft", "known_error": "In our r²SCAN tests on four faces of Fe and Ni, work functions were 0.25 to 1.0 eV too low, and Fe's mean surface energy matched measurement; other magnets' are untested."}, "notes": ["The slab was started in the crystal's magnetic order, and no other was tried at the face.", "The surface stress is rough: in our test on one face of a metal, it went from 0.8 to 1.9 N/m with the mesh and the thickness.", "The moments are sizes, for each element's outermost atoms, however deep those lie. Each is within a sphere whose radius is about 0.4 of its atom's shortest bond, so a change in that bond at the face changes the value by that alone.", "The cut breaks 23.3 Al–Al (2.71 to 2.74 Å) and 23.3 Mn–Al (2.71 to 2.74 Å) bonds per nm², for the two new faces together.", "The slab is bare and stoichiometric. A learned potential (PET-OMat) chose its cut and starting positions, from which r²SCAN relaxed it. A reconstruction may have been missed, and no other thickness was tried.", "The remaining notes are on the crystal's structure and ground state.", "r²SCAN can give a metal moments that are too large, or that the real one lacks, and can choose the wrong order."], "values": {"surface_energy_J_per_m2": 0.91, "work_function_eV": 4.25, "tensile_surface_stress_averaged_over_directions_N_per_m": 3.0, "outer_atoms_move_out_from_slab_middle_A": {"Al": 0.15, "Mn": -0.1}, "moment_within_spheres_of_topmost_atoms_μB": {"Mn": 3.32}, "their_moment_within_spheres_in_the_crystal_μB": {"Mn": 2.91}}, "structure": {"cell": {"a": 3.827, "c": 7.852}, "sites": [["Mn", "2a", 0, 0, 0], ["Al", "2b", 0, 0, 0.5], ["Al", "4d", 0, 0.5, 0.25]], "relaxed_in": "r²SCAN", "starting_structure": "a calculated one from the Open Quantum Materials Database", "slab": {"atoms": 40, "thickness_A": 11.1, "surface_cell": {"a": 5.41, "b": 9.54, "gamma": 90.0}}}, "ground_state": {"method": "r²SCAN", "program": "dft", "energy_above_hull_meV_per_atom": 4, "magnetic_order": "antiferromagnetic"}, "run_times": {"this_property": ["The learned potential PET-OMat, first guess at the structure, which DFT may not use (8 atoms): 7 s on 4 vCPUs (Intel Xeon).", "The learned potential PET-OMat, screening and relaxations of candidate slabs, 3 runs (at most 96 atoms): from 35 s (1 face) to 2.0 min (13 faces) on 16 vCPUs, summing to 3.3 min.", "r²SCAN relaxation in a fixed cell (40 atoms, 28 k-points, spin-polarised, cell with vacuum, 5 steps): 4 s on one H100 GPU.", "r²SCAN single point (40 atoms, 60 k-points, spin-polarised, cell with vacuum): 39 s on 16 vCPUs (Intel Xeon Platinum 8488C).", "r²SCAN single point, 2 runs (spin-polarised): 38 s (8 atoms, 1,800 k-points) and 1.8 min (16 atoms, 1,064 k-points) on 4 vCPUs (Intel Xeon Platinum 8488C).", "r²SCAN relaxation in a fixed cell, 3 runs (spin-polarised, cell with vacuum): from 10 s (16 atoms, 100 k-points, 4 steps) to 2.4 min (64 atoms, 25 k-points, 5 steps) on 16 vCPUs, summing to 3.8 min.", "r²SCAN single point, 5 runs (spin-polarised): from 7 s (8 atoms, 2,025 k-points) to 3.7 min (64 atoms, 56 k-points, cell with vacuum) on 16 vCPUs (Intel Xeon), summing to 6.0 min.", "Together these used 3.8 vCPU-hours and 4 s of an H100.", "These runs were for 4 cuts of its faces together."]}}